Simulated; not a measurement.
{"formula": "Cr2MnZnN", "space_group": "Amm2", "property": "relaxed structure and formation energy", "method": {"name": "r²SCAN", "program": "dft", "known_error": "On magnetic metals in our tests, it missed measured formation enthalpies by 0.08 eV per atom and volumes by 2% on average. Its competing phases and elements may have used any of our builds. Put on one zero, their energies agreed within 0.13 meV per atom in nine of ten, but about one magnetic run in fifty ended in another state."}, "notes": ["A learned potential took the relaxation's first steps, and DFT finished it. No distortion of lower symmetry was looked for, except any that an order of spins or orbitals brings, so the crystal may be unstable against one.", "The hull is built from a list of measured and predicted phases of these elements, in the same method. Most of those were relaxed by a learned potential and then loosely by DFT, which in a few left the potential's cell as it was.", "In our tests the cohesive energies of 22 transition metals missed by 0.4 eV per atom on average, and a compound carries its elements' errors in proportion.", "The states at the Fermi level are averaged over about 0.1 eV.", "Our list of phases has no other structure of this formula, so none was compared.", "r²SCAN can give a metal moments that are too large, or that the real one lacks, and can choose the wrong order.", "r²SCAN's large moments on Cr made several metals' volumes over 5% too large in our tests.", "r²SCAN puts the magnetic metals Cr, Fe and Co too low in energy beside many of their compounds, so this crystal's energy above the hull may be too high."], "caution": "Some of these results are doubtful; see the notes after them.", "structure": {"cell": {"a": 3.957, "b": 5.778, "c": 5.484}, "sites": [["Cr", "4d", 0, 0.2482, 0], ["Mn", "2b", 0.5, 0, 0.2237], ["Zn", "2b", 0.5, 0, 0.735], ["N", "2a", 0, 0, 0.2525]], "relaxed_in": "r²SCAN", "before_relaxation": {"source": "a calculated one from the Alexandria database", "space_group": "P4/mmm", "cell": {"a": 3.844, "c": 3.871}, "sites": [["Cr", "2e", 0, 0.5, 0.5], ["Mn", "1a", 0, 0, 0], ["Zn", "1c", 0.5, 0.5, 0], ["N", "1b", 0, 0, 0.5]]}}, "values": {"formation_energy_eV_per_atom": -0.342, "energy_above_hull_meV_per_atom": 48, "cohesive_energy_eV_per_atom": 3.63, "band_gap_eV": 0.0, "states_at_fermi_level_per_eV_per_atom": 0.19, "unenhanced_sommerfeld_coefficient_mJ_per_K2_per_mol_of_atoms": 0.44, "density_g_per_cm3": 6.31, "volume_Å3_per_atom": 12.54, "magnetic_order": "antiferromagnetic", "kind_of_order_is_decided_in_this_method": true, "net_moment_μB_per_formula_unit": 0.0, "dimensions_of_bonding": 3, "is_polar": true, "nearest_neighbours_Å": {"Mn–N": 1.98, "Cr–N": 1.99, "Mn–Zn": 2.68}, "neighbours": {"Cr": "2 N at 1.99 Å (179° apart), 4 Mn (2 at 2.73 and 2 at 2.89 Å), 4 Cr (2 at 2.74, 1 at 2.87 and 1 at 2.91 Å) and 4 Zn (2 at 2.77 and 2 at 2.84 Å)", "Mn": "2 N at 1.98 Å (171° apart), 4 Zn (1 at 2.68, 1 at 2.80 and 2 at 2.89 Å) and 8 Cr (4 at 2.73 and 4 at 2.89 Å)", "Zn": "4 Mn (1 at 2.68, 1 at 2.80 and 2 at 2.89 Å) and 8 Cr (4 at 2.77 and 4 at 2.84 Å)", "N": "2 Mn at 1.98 Å and 4 Cr at 1.99 Å [NMn₂Cr₄ octahedron, angles 87 to 94°]"}, "shortest_distances_of_other_pairs_Å": {"Mn–Mn": 3.96, "Zn–Zn": 3.96}, "lowest_mixture_of_other_formulas": [{"formula": "CrN", "space_group": "Fm-3m", "share_of_atoms": 0.4, "formation_energy_eV_per_atom": -0.862, "structure_is_from": "the Materials Project"}, {"formula": "Mn2Zn", "space_group": "I4/mmm", "share_of_atoms": 0.3, "formation_energy_eV_per_atom": -0.093, "structure_is_from": "our own calculations"}, {"formula": "CrZn2", "space_group": "P6_3/mmc", "share_of_atoms": 0.15, "formation_energy_eV_per_atom": -0.114, "structure_is_by_analogy": true}, {"formula": "Cr", "share_of_atoms": 0.15}], "energy_above_that_mixture_meV_per_atom": 48}, "notes_on_the_results": {"notes": ["The crystal's relaxation began in space group P4/mmm with 5 atoms in the primitive cell, and didn't keep that symmetry.", "The formation energy is relative to antiferromagnetic bcc Cr, antiferromagnetic δ-Mn (lower in r²SCAN than its usual form), hcp Zn and N₂ molecules.", "It has no gap, as the valence and conduction bands overlap, by at least 0.37 eV.", "Its bands, in r²SCAN, touch or overlap only slightly, and that functional can close a real gap."]}, "run_times": {"relaxation_and_ground_state": ["The learned potential PET-OMat, first guess at the structure, which DFT may not use (5 atoms): 12 s on 4 vCPUs (AMD EPYC).", "r²SCAN single point, 14 runs (spin-polarised): from 8 s (5 atoms, 150 k-points) to 28 s (10 atoms, 360 k-points, light settings) on 4 vCPUs (AMD EPYC), summing to 3.6 min.", "r²SCAN single point, 3 runs (10 atoms, spin-polarised): from 7 s (7×7×7 k-mesh, light settings) to 24 s (768 k-points) on 16 vCPUs (AMD EPYC), summing to 43 s.", "r²SCAN relaxation, 2 runs (5 atoms, spin-polarised): 18 s (588 k-points, 5 steps) and 29 s (686 k-points, 8 steps) on 4 vCPUs (AMD EPYC).", "r²SCAN relaxation, 4 runs (10 atoms, spin-polarised): from 13 s (294 k-points, 6 steps) to 21 s (7×7×7 k-mesh, 7 steps) on 16 vCPUs (AMD EPYC), summing to 67 s.", "r²SCAN single point with band energies, 4 runs (10 atoms, 768 k-points, spin-polarised): from 18 s (bands at 32 k-points) to 49 s (bands at 963 k-points) on 16 vCPUs (AMD EPYC), summing to 1.9 min.", "Together these used 78 vCPU-minutes."]}}